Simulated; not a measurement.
{"formula": "PbSe", "space_group": "Fm-3m", "property": "the elastic constants, and the bulk, shear and Young's moduli", "method": {"name": "small strains, starting from the crystal as relaxed in RPBE", "program": "our DFT code", "run_in": "RPBE", "as_run": ["Our DFT code strained the relaxed crystal, in RPBE."], "in_general": "The cell is strained slightly along each independent direction, its atoms are relaxed, and the elastic constants are read from the stresses, in the ground state's own method and magnetic order. The moduli are Hill's means for a dense polycrystal at 0 K. They say how a perfect crystal gives at first, and nothing of when it yields or breaks. Our DFT code, VASP or ABINIT gives the forces and stresses, and our own scripts fit the constants to them. Outside our DFT code they also relax the atoms, and they correct VASP's stress for its cutoff."}, "notes": ["Our DFT code strained the relaxed crystal, in RPBE."], "structure": {"cell": {"a": 6.296}, "sites": [["Pb", "4a", 0, 0, 0], ["Se", "4b", 0.5, 0.5, 0.5]], "relaxed_in": "RPBE", "starting_structure": "a measured one from the Crystallography Open Database"}, "values": {"bulk_modulus_in_GPa": 41, "shear_modulus_in_GPa": 25, "Young's_modulus_in_GPa": 63}, "notes_on_the_results": {"notes": ["Elastic constants in GPa (atoms relaxed under strains of about 1%): C₁₁ = 100, C₁₂ = 12.2, C₄₄ = 17.1.", "A polycrystal, by Hill's mean: bulk modulus 41.4 GPa, shear modulus 25.2 GPa, Young's modulus 62.9 GPa, Poisson's ratio 0.25."]}, "run_times": {"this_calculation": ["Our DFT code, RPBE relaxation in a fixed cell for the elastic constants, 2 runs (2 atoms, 9×9×9 k-mesh, 1 step): 3 to 4 s each on 4 vCPUs (Intel Xeon)."]}}